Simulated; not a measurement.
{"film": "amorphous In–Ga–Zn oxide (In:Ga:Zn = 3:1:2)", "defect": "one added H", "method": "Plane-wave PAW DFT in VASP 6.6.1, with the potentials In_d, Ga_d_GW, Zn, O and H, at 450 eV, in a periodic amorphous cell of about 72 metal atoms, made self-consistent at the one k-point (¼, ¼, ¼). Each run begins with a rough one in PBEsol, which in a charged cell gives a BRMIX warning, as it starts from neutral atoms. Every run is a single point at a structure that r²SCAN relaxed in our DFT code, in a cell that a learned potential had quenched. A defect's structure is a minimum from a search about one site. It needn't be the lowest there, nor its charge the stable one. The cell has one defect for about 100 O, and a uniform background cancels any charge. Its O are matched to the perfect film's by the least movement, which also names any vacant site, and a distance from the defect is from the nearest of that site and its H. The O K edge is the absorption of X-rays by one O's 1s electron, in the dipole approximation, as the mean of three polarisations. The cell is made self-consistent, without spin, with a whole 1s electron or half of one taken from that O and from the cell, in the meta-GGA r²SCAN or LAK. With that density held, the empty levels are found at four special k-points. A line's energy is its level, plus the cost in total energy of the whole hole in the same functional, plus one constant for each method, which puts crystalline ZnO's highest peak at 537.6 eV, the median of seven published spectra, which span 1.1 eV. Lines are Gaussians, 1 eV wide at half height, and there are no vibrations or excitations of a second electron. Everything is for 528 to 548 eV. The edge is where the cross-section first reaches 0.25 Mb, the mean energy is weighted by it, and a peak is a maximum that stands out by 3% of the highest. An initial-state shift is the depth of r²SCAN's 1s level with no hole, less the mean in the perfect cell. For that, the levels of the half of the atoms that lie furthest from the defect are aligned with the perfect cell's. The O is the hydroxyl's, or at a vacancy the one within 4 Å whose level the vacancy changes most, up or down. It's compared with the O at the same site of the perfect film. A film's spectrum would be the mean over all its O. The initial-state shifts aren't corrected for the charged defect's periodic images or background. In, Ga and Zn count as bonded to O within 2.65, 2.35 and 2.5 Å, and to H within 2.45, 2.2 and 2.25, and H to O within 1.3.", "film's_making": "The film is modelled by 7 cubic, periodic and stoichiometric cells of 168 atoms, with no surface and no hydrogen of their own. A learned potential cooled each from a melt, at 10 K/ps from 1,900 to 700 K, at no pressure. 1 more of this film's cells was dropped for beginning to crystallise. r²SCAN relaxed the cells to zero pressure, though a cube keeps a shear stress of about 1 GPa, and aged them: it put a vacancy (neutral, and +2) or a proton at each O, or a hydride beside each metal atom, relaxed, undid that and relaxed again, and kept any form that was over 0.04 eV lower with no O–O or metal–metal bond. A wider search can still find lower ones. A sputtered or ALD film isn't made so, and its structure may differ.", "known_errors": "At three sites in r²SCAN with a whole hole, a 3×3×3 mesh in place of the four k-points changed the cross-section by 1% on average, and moved the edge and peaks by at most 0.1 eV, though a faint peak can come or go. No larger cell was tried, and no second code has repeated a spectrum.", "lab_check": "Six measured peaks of crystalline β-Ga₂O₃, In₂O₃ and Mg(OH)₂ were compared with our nearest ones. On the scale that we had fixed beforehand, from the highest peaks of ZnO and MgO, r²SCAN's with a whole hole were 1.0 eV off on average, or 30% of the peaks' spacing, which misses our bar of 15%. That matched different peaks of MgO, so after seeing the spectra we set the scale here on ZnO alone. On it the miss is 0.5 eV (15%) with a whole hole in either functional, which is no fresh test. Half a hole does as well on the oxides, but gives no separate first peak in the hydroxide. The heights weren't checked, and we found no measured spectrum of a film like these or of a defect.", "series": "O K edges: added H atoms in amorphous In–Ga–Zn oxide (In:Ga:Zn = 3:1:2)", "cell": {"name": "cell 4, site 139", "atoms_with_no_defect": "In36 Ga12 Zn24 O96", "side_Å": 12.93, "film's_density_g/cm³": 6.19}, "charge": "+1", "hydrogen_is": "a hydroxyl", "atoms_within_4_Å_of_the_defect_or_described_below,_by_their_numbers_in_this_cell,_xyz_in_Å": "H 168: 0.00 0.00 0.00; O 81: -0.56 0.08 0.81; O 159: 1.16 -0.93 -1.08; Zn 56: 0.61 -0.96 1.93; Ga 46: -0.63 1.80 1.65; O 101: 2.43 -0.66 1.21; Ga 44: 2.71 0.18 -0.64; Zn 62: -2.43 -0.84 -1.19; O 100: -1.62 0.62 -2.24; O 85: 1.77 1.59 -1.57; O 79: 0.62 2.74 0.69; In 9: 0.76 0.42 -2.91; O 139: 0.49 -2.81 1.10; Ga 42: 1.73 -2.51 -0.24; O 102: -1.65 -2.61 -1.27; O 83: -2.28 2.32 1.04; In 14: -2.52 2.09 -1.04; Zn 60: -0.03 -2.67 -2.51; O 125: -3.74 -0.22 0.18; Zn 64: -1.32 -3.49 0.55; Ga 40: 2.47 2.76 0.83; O 111: -2.07 -0.24 3.21; Zn 52: -3.21 -1.14 1.82; O 144: 0.03 1.93 3.36; O 167: 3.69 1.51 0.25", "about_this_form": ["A wider search in r²SCAN has since found a lower form at this site and charge."], "O": "atom 81", "is": "a hydroxyl's O", "neighbours_(and_how_many_O_each_metal_has)": "Ga at 1.91 Å (4 O), Zn at 1.92 Å (4 O); H at 0.988 Å", "from_the_defect_Å": 0.99, "in_the_perfect_film": "Ga at 1.88 Å (4 O), Zn at 1.90 Å (4 O), Zn at 1.95 Å (4 O), Zn at 2.10 Å (4 O)", "moved_from_there_Å": 0.4, "initial-state_shift_in_r²SCAN_eV": 0.89, "of_which_the_change_from_the_perfect_film_eV": 0.49, "absorption_in_the_perfect_film": {"cross-section_in_Mb_at_every_0.5_eV_from_528_eV": {"r²SCAN, whole hole": "0.00 0.00 0.00 0.00 0.00 0.00 0.01 0.02 0.06 0.18 0.38 0.60 0.77 0.85 0.93 0.96 0.95 1.03 1.21 1.29 1.13 0.92 0.82 0.66 0.48 0.38 0.35 0.32 0.31 0.34 0.37 0.35 0.35 0.37 0.38 0.36 0.35 0.34 0.33 0.32 0.31", "r²SCAN, half a hole": "0.00 0.00 0.00 0.00 0.00 0.01 0.02 0.05 0.10 0.19 0.32 0.50 0.64 0.73 0.80 0.85 0.91 1.06 1.30 1.50 1.43 1.27 1.18 0.97 0.72 0.58 0.49 0.42 0.43 0.47 0.45 0.44 0.46 0.46 0.44 0.41 0.40 0.39 0.36 0.34 0.36", "LAK, whole hole": "0.00 0.00 0.00 0.00 0.00 0.00 0.01 0.03 0.09 0.22 0.42 0.60 0.73 0.81 0.90 0.91 0.92 1.03 1.20 1.24 1.06 0.87 0.77 0.62 0.45 0.36 0.34 0.32 0.30 0.34 0.36 0.34 0.34 0.36 0.36 0.35 0.34 0.33 0.33 0.32 0.31"}, "peaks_in_eV_(and_Mb)": {"r²SCAN, whole hole": "537.4 (1.30), 544.7 (0.38)", "r²SCAN, half a hole": "537.6 (1.51), 542.5 (0.48)", "LAK, whole hole": "537.3 (1.25), 544.7 (0.36)"}, "edge_eV": {"r²SCAN, whole hole": 532.7, "r²SCAN, half a hole": 532.76, "LAK, whole hole": 532.58}, "mean_energy_eV": {"r²SCAN, whole hole": 538.72, "r²SCAN, half a hole": 539.1, "LAK, whole hole": 538.69}}, "absorption_with_the_defect": {"cross-section_in_Mb_at_every_0.5_eV_from_528_eV": {"r²SCAN, whole hole": "0.00 0.00 0.00 0.00 0.00 0.00 0.00 0.00 0.01 0.02 0.08 0.21 0.41 0.53 0.60 0.69 0.91 1.12 1.23 1.29 1.47 1.50 1.15 0.86 0.72 0.63 0.60 0.53 0.47 0.41 0.38 0.41 0.40 0.35 0.32 0.31 0.33 0.37 0.40 0.38 0.38", "r²SCAN, half a hole": "0.00 0.00 0.00 0.00 0.00 0.00 0.00 0.00 0.02 0.04 0.10 0.19 0.32 0.46 0.53 0.56 0.62 0.68 0.79 0.92 1.14 1.42 1.56 1.43 1.19 1.02 0.90 0.79 0.68 0.58 0.59 0.63 0.59 0.48 0.41 0.39 0.42 0.46 0.45 0.42 0.44", "LAK, whole hole": "0.00 0.00 0.00 0.00 0.00 0.00 0.00 0.00 0.00 0.02 0.07 0.21 0.39 0.50 0.58 0.69 0.93 1.14 1.21 1.29 1.44 1.43 1.11 0.83 0.71 0.61 0.58 0.53 0.46 0.41 0.37 0.39 0.41 0.36 0.31 0.30 0.32 0.35 0.39 0.38 0.38"}, "peaks_in_eV_(and_Mb)": {"r²SCAN, whole hole": "538.3 (1.53)", "r²SCAN, half a hole": "539.0 (1.56), 543.5 (0.63)", "LAK, whole hole": "538.2 (1.48)"}, "edge_eV": {"r²SCAN, whole hole": 533.59, "r²SCAN, half a hole": 533.76, "LAK, whole hole": 533.62}, "mean_energy_eV": {"r²SCAN, whole hole": 539.46, "r²SCAN, half a hole": 540.18, "LAK, whole hole": 539.46}}, "change_from_the_perfect_film_eV": {"edge": {"r²SCAN, whole hole": 0.89, "r²SCAN, half a hole": 1.0, "LAK, whole hole": 1.04}, "mean energy": {"r²SCAN, whole hole": 0.74, "r²SCAN, half a hole": 1.08, "LAK, whole hole": 0.77}}, "run_times": ["r²SCAN ground state, with core levels and field gradients, in VASP, 2 runs (168 to 169 atoms): 590 to 1,009 s each on 16 vCPUs (AMD EPYC, Intel Xeon).", "r²SCAN single point with a core hole, and its absorption at that density, in VASP, 2 runs (168 to 169 atoms): 2,114 to 2,135 s each on 16 vCPUs (AMD EPYC).", "r²SCAN single point with half a core hole, and its absorption at that density, in VASP, 2 runs (168 to 169 atoms): 2,258 to 3,218 s each on 16 vCPUs (AMD EPYC, Intel Xeon).", "LAK single point with a core hole, and its absorption at that density, in VASP, 2 runs (168 to 169 atoms): 2,303 to 2,821 s each on 16 vCPUs (AMD EPYC).", "LAK ground state, with core levels and field gradients, in VASP, 2 runs (168 to 169 atoms): 610 to 1,042 s each on 16 vCPUs (Intel Xeon)."]}